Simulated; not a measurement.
{"formula": "Rb6TeO6", "space_group": "R-3", "property": "band gap", "method": {"name": "HSE06, without phonons or spin–orbit coupling, but for the values that name the coupling", "program": "dft", "known_error": "In our tests on 150 semiconductors to which it gave 1 to 4 eV, HSE06 missed the measured gap by 0.3 eV on average, and was up to about 1 eV too narrow in ionic ones."}, "notes": ["The change that spin–orbit coupling makes to the gap is from HSE06 made self-consistent with it.", "Coordinates of k are in the reciprocal axes of the conventional cell."], "values": {"band_gap_eV": 2.81, "gap_type": "indirect, but nearly direct", "valence_top_at": "zone-boundary point k = (0.5, 0, 0.5)", "conduction_bottom_at": "Γ", "least_direct_gap_eV": 2.83, "least_direct_gap_at": "Γ", "band_gap_with_spin_orbit_eV": 2.81, "least_direct_gap_with_spin_orbit_eV": 2.83}, "structure": {"cell": {"a": 10.278, "c": 8.767}, "sites": [["Rb", "18f", 0.0466, 0.2537, 0.6664], ["Te", "3a", 0, 0, 0], ["O", "18f", 0.0317, 0.1707, 0.1306]], "relaxed_in": "r²SCAN", "starting_structure": "a calculated one, made by putting other elements into a structure from the Materials Project or the Crystallography Open Database and relaxing it with the learned potential PET-OMat"}, "ground_state": {"method": "r²SCAN", "program": "dft", "energy_above_hull_meV_per_atom": 4, "band_gap_eV": 1.88, "band_gap_with_spin_orbit_eV": 1.88, "magnetic_order": "none"}, "run_times": {"this_property": ["HSE06 single point with band energies, 2 runs (13 atoms): 19 s (3×3×3 k-mesh, bands at 1 k-point) and 43 s (54 k-points, bands at 2 k-points) on 16 vCPUs (Intel Xeon).", "HSE06+SOC single point with band energies (13 atoms, 3×3×3 k-mesh, bands at 1 k-point): 44 s on 16 vCPUs (AMD EPYC).", "Together these used 28 vCPU-minutes."]}}